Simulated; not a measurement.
{"formula": "Y2Si2O7", "space_group": "C2/m", "property": "point defect", "of": {"defect": "interstitial O"}, "method": {"name": "r²SCAN supercell at one k-point, searched from several starting structures in PBEsol, relaxed in VASP, given its energies by single points in our DFT code, corrected for its size, and set against HSE06's band edges", "program": "VASP 6.6.1 for the supercells' structures, with our DFT code for their energies, our DFT code for the band edges and the permittivity, our DFT code for the search for higher spins, and pydefect 0.10.1 for the correction", "known_error": "This sort of defect wasn't checked systematically, but donors' levels deeper than 0.1 eV were 0.4 eV from measured ones on average, and anion vacancies' 0.6 eV; formation energies were 0.5 eV off for Schottky and Frenkel pairs, nearly all in halides, and a like calculation of neutral oxygen vacancies was 0.8 eV off. All those tests but the oxygen vacancies' had VASP's energies for the supercells, and not our DFT code's. For those energies the cells weren't relaxed again in our DFT code, which would usually change the energies only slightly. A capture's relaxation and emission peak are more sensitive to that."}, "notes": ["Charges from +2 to −2 were calculated, in a supercell of 66 atoms whose images lie 9.5 Å apart. There, at one mean-value k-point, away from Γ, VASP relaxed 16 defect structures with PBEsol, and then, with r²SCAN, the best at each charge that the defect held. A relaxation stops, often at its first step in the second functional, once it is predicted to gain under 4 meV more in the first or 8 meV in the second, and that gain is counted. One that runs out of steps may have up to 50 meV left. The size correction (after Kumagai and Oba) uses a static permittivity of 8.1 to 9.4 by axis.", "The remaining notes are on the crystal's structure and ground state.", "The gap in r²SCAN is typically 20 to 30% too narrow, by our tests."], "values": {"host_band_gap_eV": 6.59, "stable_charges": [2, 0, -2], "further_charges_may_be_stable": true, "transition_levels": [{"charges": "+2/0", "above_valence_band_eV": 1.55, "below_conduction_band_eV": 5.04}, {"charges": "0/-2", "above_valence_band_eV": 2.68, "below_conduction_band_eV": 3.92}], "formation_energy_with_fermi_level_at_valence_band_top_eV": {"+2": -0.51, "+1": 1.4, "0": 2.6, "-1": 5.37, "-2": 7.95}, "formation_energy_with_fermi_level_in_mid_gap_eV": 1.36, "growth_for_these_energies": {"favours_the_defect": "most", "chemical_potentials_from_elements_at_0_K_eV": {"O": -1.1}, "in_equilibrium_with": ["O₂ gas at 1000 K and 1 bar"]}, "opposite_growth": {"chemical_potentials_from_elements_at_0_K_eV": {"O": -4.66}, "in_equilibrium_with": ["elemental Si", "solid Y₂SiO₅ from the Materials Project"], "adds_to_formation_energy_eV": 3.56}, "unpaired_electrons": {"+2": 2, "0": 0, "-2": 0}, "capture_of_a_carrier": {"charge_before": 0, "captures": "electron", "zero_phonon_line_eV": 3.82, "relaxation_energy_eV": null, "mean_phonon_energy_meV": null, "huang_rhys_factor": null, "classical_barrier_to_nonradiative_capture_eV": null, "emission_peak_if_radiative_eV": null, "emission_width_at_300_K_eV": null}}, "structure": {"cell": {"a": 6.884, "b": 8.992, "c": 4.732, "beta": 101.8}, "sites": [["Y", "4g", 0, 0.3065, 0], ["Si", "4i", 0.2179, 0, 0.4128], ["O", "2c", 0, 0, 0.5], ["O", "4i", 0.3798, 0, 0.7144], ["O", "8j", 0.2357, 0.1489, 0.2224]], "relaxed_in": "r²SCAN", "starting_structure": "a measured one from the Crystallography Open Database"}, "ground_state": {"method": "r²SCAN", "program": "our DFT code", "energy_above_hull_meV_per_atom": 0, "magnetic_order": "none"}, "notes_on_the_results": {"notes": ["Aligned by the mean electrostatic potential, HSE06's valence-band top lies 0.82 eV below r²SCAN's, and its conduction-band bottom 0.33 eV above r²SCAN's, whose gap is 5.44 eV with the supercell's settings. Unless it is said below, a deep level stays put while those edges move, so its depth changes by that edge's shift.", "The formation energies and levels are from single points in our DFT code with r²SCAN, at the same k-point, on the structures that VASP relaxed: the perfect cell's and the defect's at charges of +2, +1, 0, −1 and −2. The elements' energies are our DFT code's too, as the chemical potentials are. The structures, the spins, the orbitals that decide which states count and the relaxation that follows a capture are VASP's. So are r²SCAN's own gap and band edges above.", "The level (+2/0) takes more than one electron at once (negative U), and there the charge +1 lies 0.35 eV higher. The level (0/−2) takes more than one electron at once, but there the charge −1 lies 0.10 eV higher, so near that a negative U isn't shown.", "At a charge of −2, it has 2 Si at 1.78 to 1.81 Å and 1 Y at 2.60 Å, and one O atom has moved 1.1 Å away from it. At a charge of 0, it has 1 O at 1.51 Å. At a charge of +2, with two unpaired electrons and 94% of the atoms' spin on two O, it has 1 O at 1.22 Å, and 2 Si atoms have moved 1.1 Å away from it.", "From its element at 0 K, whatever else that would form, it costs 1.10 eV less.", "Where a closed shell's last filled and first empty orbitals lay close in energy and were at least partly localised, our DFT code relaxed it in r²SCAN both without spin and as a triplet. For the charge of +2, where they lay 0.70 eV apart, the triplet was then relaxed in VASP too, and there it lies 1.19 eV lower than the closed shell, and so takes its place. No state with opposed spins and no net moment was sought.", "At a charge of 0 the defect can capture an electron from the conduction-band bottom, which frees 3.82 eV. The energy that the atoms then give to phonons is uncertain, since before they move the captured carrier may lie partly in a band, so it isn't given, and nor is what follows from it. Any error in HSE06's gap passes into these energies. This capture is at the level (0/−1), 2.78 eV above the valence-band top and 3.82 eV below the conduction-band bottom. That isn't among the levels above, since the state at a charge of −1 misses being stable by 0.10 eV where it comes nearest. In that state, with one unpaired electron and 86% of the atoms' spin on two O, it has 1 Si at 1.79 Å, 1 O at 2.11 Å and 2 Y at 2.42 to 2.60 Å, and one O atom has moved 0.8 Å away from it.", "O₂ is taken as no richer than at 1000 K and 1 bar, and all else is at 0 K. With the Fermi level less than 0.25 eV above the valence-band top, or less than 2.62 eV below the conduction-band bottom, its energy is below zero, so it would form until it had pushed the Fermi level back.", "Each charge's spin was chosen in PBEsol, unless a triplet was run as above, and at a k-point that splits degenerate levels, so a higher one may be the true one. Only its likeliest places were calculated, so a lower one may have been missed. Only the nearest neighbours are listed, so longer bonds may be left out. HSE06 often makes so wide a gap too narrow, by a few tenths of an eV or, in the widest, by over 2 eV, so levels may lie further from one edge or both than is given, and one just inside the true gap may be missed. The edges' error also passes into the formation energies of charged states, and of those with a shallow or localised carrier."]}, "run_times": {"this_property": ["Our DFT code, r²SCAN single point, 7 runs: from 4 s (11 atoms, 75 k-points) to 59 s (67 atoms, 1 k-point, spin-polarised, charged cell) on 4 vCPUs, summing to 4.3 min.", "Our DFT code, HSE06 single point with band energies (11 atoms, 36 k-points, bands at 2 k-points): 18 s on 16 vCPUs (AMD EPYC).", "Our DFT code, r²SCAN single point with band energies (11 atoms, 150 k-points, bands at 4 k-points): 4 s on 4 vCPUs (AMD EPYC).", "Our DFT code, r²SCAN DFPT Γ-point phonons, permittivity and Born charges with their ground state (11 atoms, 75 k-points, 75-point k-mesh for the density and further k-points of its own for the field's response): 20 s on 16 vCPUs (AMD EPYC).", "pydefect, finite-size charge corrections, 19 runs: 2 to 4 s each on 4 vCPUs, summing to 49 s.", "Our DFT code, r²SCAN relaxation of a supercell's atoms, to compare its spins, 2 runs (67 atoms, 1 k-point): 47 s (3 steps) and 4.0 min (spin-polarised, 9 steps) on 4 vCPUs (Intel Xeon).", "Its runs, timed or not, include those on the perfect crystal, and any on an element, but not those behind its hull of competing phases."]}}